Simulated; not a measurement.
{"formula": "La2CoNi3", "space_group": "R-3m", "property": "magnetic ground state among collinear orders", "method": {"name": "r²SCAN", "program": "dft", "known_error": "On metals of V to Ni other than oxides and halides in our tests, it told rightly whether a magnet has a net moment or is an antiferromagnet in 82 of 96, made strong magnets' net moments 14% too large on average, and gave moments to 13 of 22 that have no magnetic order. Its competing phases and elements may have used any of our builds. Put on one zero, their energies agreed within 0.13 meV per atom in nine of ten, but about one magnetic run in fifty ended in another state."}, "notes": ["The moments are spins alone, and a site's is that within a sphere whose radius is about 0.4 of its atom's shortest bond.", "r²SCAN puts the magnetic metals Cr, Fe and Co too low in energy beside many of their compounds, so one that has been made can seem unstable, most of all where that element is among its competing phases.", "Plain r²SCAN's moments in the antiferromagnetic metals that we tested were about right where the measured ones are large, but 1 to 2 μB too high where those are about 2 μB or less. Plain r²SCAN also gives moments, small or large, to many metals that have no magnetic order."], "caution": "Some of these results are doubtful; see the notes after them.", "values": {"magnetic_order": "antiferromagnetic", "kind_of_order_is_decided_in_this_method": true, "net_moment_μB_per_formula_unit": 0.0, "site_moments_μB": {"La": [0.05, -0.05], "Ni": [0.17, -0.17, 0.0], "Co": [1.27, -1.27]}, "list_of_orders": [{"order": "the ground state's order (spins opposed in 2/3 of the Co–Co pairs at 5.11 Å, 1/3 at 5.18 Å and all at 7.28 Å)", "energy_meV_per_magnetic_atom": -18.6}, {"order": "spins opposed in 2/3 of the Co–Co pairs at 5.11 Å, 2/3 at 5.18 Å and none at 7.28 Å", "energy_meV_per_magnetic_atom": -12.8}, {"order": "spins opposed in 2/3 of the Co–Co pairs at 5.11 Å, half at 5.18 Å and half at 7.28 Å", "energy_meV_per_magnetic_atom": -12.8}, {"order": "spins opposed in 2/3 of the Co–Co pairs at 5.11 Å, 1/3 at 5.18 Å and 2/3 at 7.28 Å (1.0 μB on Co)", "energy_meV_per_magnetic_atom": -11.2}, {"order": "parallel spins (0.7 μB on Co)", "energy_meV_per_magnetic_atom": 0}]}, "structure": {"cell": {"a": 5.16, "c": 12.732}, "sites": [["La", "6c", 0, 0, 0.3756], ["Ni", "9d", 0.5, 0, 0.5], ["Co", "3a", 0, 0, 0]], "relaxed_in": "r²SCAN", "starting_structure": "a guess, made by putting other elements into a known structure and scaling its cell"}, "ground_state": {"method": "r²SCAN", "program": "dft", "energy_above_hull_meV_per_atom": 82}, "notes_on_the_results": {"notes": ["By their coarse meshes of k-points, the list's energies can be several meV off.", "Spins are opposed in 2/3 of the Co–Co pairs at 5.16 Å and in 1/3 at 5.19 Å. The spins form alternating (101) layers, 4.2 Å apart.", "This is the lowest state found from eight collinear starts. The list's distances and energies, per Co, are from rougher runs with fewer k-points, on the structure relaxed from parallel spins. With the two compared states relaxed and with the full k-points, this state lies 32 meV per Co below parallel spins. The list leaves out further states, from −6.4 up.", "In its magnetic order, a distortion strains the crystal by up to 1.4% and shifts atoms by up to 0.01 Å, which is averaged out in the structure that is given."]}}